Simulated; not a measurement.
{"formula": "RbCeSe2", "space_group": "R-3m", "property": "electric field gradients and quadrupole couplings", "method": {"name": "r²SCAN+rVV10", "program": "dft", "known_error": "In our tests on 74 crystals, none a known magnet or with a U, 83 quadrupole couplings lay typically 10% from the measured ones, but small ones can be far off, and in four salts with nearly degenerate d orbitals Fe's Mössbauer splittings were mostly 1.6 to 3 times too large."}, "notes": ["The gradients are for atoms at rest. Vzz is the tensor's principal value of largest size. A coupling is the size of eQVzz/h, for the isotope's tabulated quadrupole moment Q (Stone, IAEA, INDC(NDS)-0833, 2021).", "Spin–orbit coupling is left out, which can move the gradients at and beside Ce. In our tests it moved some heavy elements' by next to nothing, and Bi's in Bi₂Se₃ by over half.", "The gradients are those of the magnetic state, whose order, uneven filling of the orbitals or slight distortion can give a site a gradient or an asymmetry that the structure's symmetry forbids. Where it makes a site's atoms differ, the largest is given. An NQR line leaves out the hyperfine field of that order, which would split it.", "The remaining notes are on the crystal's structure and ground state.", "r²SCAN leaves the 4f electron of trivalent Ce at the Fermi level, which can make an insulator a metal. A partly filled 4f shell has several states in r²SCAN, and a calculation can end in one that is up to 0.1 eV per atom above the lowest.", "r²SCAN+rVV10 can choose the wrong magnetic order, or give one to a crystal that really has none."], "caution": "The crystal's structure or ground state is in some doubt; see the notes after the results.", "structure": {"cell": {"a": 4.394, "c": 23.62}, "sites": [["Rb", "3a", 0, 0, 0], ["Ce", "3b", 0, 0, 0.5], ["Se", "6c", 0, 0, 0.2343]], "relaxed_in": "r²SCAN+rVV10", "starting_structure": "a measured one from the Crystallography Open Database"}, "values": {"sites": {"Rb": {"Vzz_1e21_V_per_m2": -4.07, "asymmetry": 0.0, "Vzz_axis": "along c", "isotope": "87Rb", "quadrupole_coupling_size_MHz": 13.2, "highest_NQR_line_MHz": 6.58}, "Ce": {"Vzz_1e21_V_per_m2": null}, "Se": {"Vzz_1e21_V_per_m2": 0.47, "asymmetry": 0.04}}}, "ground_state": {"method": "r²SCAN+rVV10", "program": "dft", "energy_above_hull_meV_per_atom": 0, "magnetic_order": "antiferromagnetic", "kind_of_order_is_decided_in_this_method": false}, "notes_on_the_results": {"notes": ["In 10²¹ V/m², Vzz comes out as +3.58 (asymmetry 0.02) at Ce. That isn't given as a value, since the f shell may be partly filled, and this calculation can't be relied on for which of its orbitals are filled.", "The remaining notes are on the crystal's structure and ground state.", "The magnetic order is undecided, since the lowest states are too close to rank with confidence.", "Beside the open 4f shell of trivalent Ce, the gap in r²SCAN+rVV10 usually opens at the 4f levels, and one of this size was typically a third of HSE06's in our tests."]}, "run_times": {"this_property": ["r²SCAN+rVV10 single point with electric field gradients (8 atoms, 196 k-points, spin-polarised): 34 s on 16 vCPUs (AMD EPYC)."]}}